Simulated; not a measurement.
{"formula": "TbCl2F", "space_group": "C2/c", "property": "refractive index and optical absorption", "method": {"name": "r²SCAN by independent particles, moved to HSE06's gap, without excitons, local fields, phonons or spin–orbit coupling", "program": "our DFT code"}, "notes": ["The 4f electrons of Tb are held in the core, so every transition from or to them is missing, and the real crystal can absorb light below these onsets.", "The onsets rest on HSE06's gap, which is too narrow in such halides, and leave out excitons, which lower a real edge and so take back part of that error. In our tests on five, that gap lay from 1.5 eV under the measured edge of absorption to 0.3 above it.", "Coordinates of k are in the reciprocal axes of the conventional cell.", "The remaining notes are on the crystal's structure and ground state.", "Tb is calculated as trivalent, with its 4f electrons held in the core, so their moment and levels are left out. Its PAW file is pslibrary's, regenerated with an added f projector that was set by agreement with VASP.", "Tb's filled 4f level can really lie above the anions' bands, and narrow the gap greatly.", "The gap in r²SCAN is usually too narrow, unless a real 4f level lies inside it."], "structure": {"cell": {"a": 8.884, "b": 5.808, "c": 6.827, "beta": 109.79}, "sites": [["Tb", "4e", 0, 0.2316, 0.25], ["Cl", "8f", 0.1896, 0.4732, 0.6059], ["F", "4a", 0, 0, 0]], "relaxed_in": "r²SCAN", "starting_structure": "a calculated one from the Materials Project"}, "values": {"refractive_index_at_long_wavelengths": 1.8, "electronic_permittivity": 3.26, "refractive_index_at_589_nm": 1.83, "refractive_index_at_589_nm_by_polarisation": {"along b": 1.8, "at 9° from c": 1.82, "nearly perpendicular to the bc plane": 1.87}, "birefringence_at_long_wavelengths": 0.064, "birefringence_at_589_nm": 0.068, "abbe_number": 45, "onset_of_direct_absorption_at_1_per_μm_eV": 6.38, "onset_above_band_gap_eV": 0.08, "onset_of_direct_absorption_at_10_per_μm_eV": 6.68, "direct_absorption_at_589_nm_per_μm": 0, "efficiency_of_an_ideal_solar_cell_0.5_μm_thick_by_direct_absorption_percent": 0.0}, "ground_state": {"method": "r²SCAN", "program": "our DFT code", "energy_above_hull_meV_per_atom": 2, "magnetic_order_without_4f_moments": "none"}, "notes_on_the_results": {"notes": ["Every transition is moved up by 0.86 eV, which makes the least direct gap 6.30 eV, as in HSE06. That is also its band gap.", "The transition across r²SCAN's least direct gap, at a point near k = (0.5, 0, 0), is weak: its Kane energy 2|p|²/m is 0.17 eV, as a mean over polarisations. The first transition at that point whose mean Kane energy is 1 eV or more lies 1.66 eV higher.", "Some polarisation reaches 1 per μm at 6.31 eV, and at 6.51 eV all of them do, a spread of 0.20 eV. The first polarisation lies nearly perpendicular to the ab plane and the last along b, 90° apart.", "Up to 13 eV, the mean ε₂, smoothed, has a peak of 6.3 at 8.9 eV."], "on_the_method": {"known_error": "We have no test with 4f electrons held in the core, and in our tests on 54 other crystals with direct gaps over 1.2 eV, it missed the refractive index measured below the gap by 3% on average."}}, "run_times": {"this_property": ["Our DFT code, HSE06 single point with band energies (8 atoms, 30 k-points, bands at 7 k-points): 43 s on 16 vCPUs (AMD EPYC).", "Our DFT code, r²SCAN single point with independent-particle optics, 2 runs (8 atoms, 128 k-points): 10 s (1 k-point for the optics, 30 empty bands) and 2.0 min (43 empty bands) on 4 vCPUs (AMD EPYC).", "Together these used 20 vCPU-minutes."]}}